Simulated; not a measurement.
{"series": "Permittivity and gap: perovskite ASnO₃, as a (001) film at −2% biaxial strain", "what_changes": "A", "about": "These values are gathered from the members' own records, and the series may have further members that aren't given here. A pair of members is compared in the methods that have both. The methods disagree on it if two put it in opposite orders, each by more than any stated margin, and it's otherwise too close to tell if one is within that margin. Signs are counted likewise. A percentage is null where the mean size is within the margin. Agreement between methods doesn't show that they're right.", "quantities": [{"quantity": "1000 over the static permittivity normal to the film", "methods_and_checks": ["DFT in VASP at 0 K, in small ordered cells, from structures that the learned potential PET-MAD proposed. Each functional has its own relaxations. A ferroelectric cell's permittivity is that of one frozen domain. So a dopant or strain that makes it more polar can lower it here, and yet raise it at room temperature, by bringing the Curie point nearer. No such permittivity has a check against measurements. Of the checks against measurements that bear on such cells, r²SCAN+rVV10 passed 2 and missed 1, as the members' records say."], "members": [{"member": "Ba", "r²SCAN+rVV10": 48.6, "PBEsol": 45.4, "LDA": 48.2}, {"member": "Sr", "r²SCAN+rVV10": 56.9, "PBEsol": 55.0, "LDA": 58.8}], "agreement": {"margin": 0.6, "all methods": {"on_each_member's_sign": {"agree": 2, "disagree": 0}, "on_each_pair's_order": {"agree": 1, "disagree": 0}}, "PBEsol against r²SCAN+rVV10": {"on_each_member's_sign": {"agree": 2, "disagree": 0}, "on_each_pair's_order": {"agree": 1, "disagree": 0}, "mean_difference": -2.55, "mean_absolute_difference_as_percent_of_the_mean_size": 4.8, "mean_absolute_difference_in_changes_between_members_as_percent_of_their_mean_size": 15.7}, "LDA against r²SCAN+rVV10": {"on_each_member's_sign": {"agree": 2, "disagree": 0}, "on_each_pair's_order": {"agree": 1, "disagree": 0}, "mean_difference": 0.75, "mean_absolute_difference_as_percent_of_the_mean_size": 2.2, "mean_absolute_difference_in_changes_between_members_as_percent_of_their_mean_size": 27.7}}}, {"quantity": "1000 over the mean static permittivity", "methods_and_checks": ["DFT in VASP at 0 K, in small ordered cells, from structures that the learned potential PET-MAD proposed. Each functional has its own relaxations. A ferroelectric cell's permittivity is that of one frozen domain. So a dopant or strain that makes it more polar can lower it here, and yet raise it at room temperature, by bringing the Curie point nearer. No such permittivity has a check against measurements. Of the checks against measurements that bear on such cells, r²SCAN+rVV10 passed 2 and missed 1, as the members' records say."], "members": [{"member": "Ba", "r²SCAN+rVV10": 57.8, "PBEsol": 53.4, "LDA": 56.4}, {"member": "Sr", "r²SCAN+rVV10": 63.9, "PBEsol": 61.8, "LDA": 65.4}], "agreement": {"margin": 0.6, "all methods": {"on_each_member's_sign": {"agree": 2, "disagree": 0}, "on_each_pair's_order": {"agree": 1, "disagree": 0}}, "PBEsol against r²SCAN+rVV10": {"on_each_member's_sign": {"agree": 2, "disagree": 0}, "on_each_pair's_order": {"agree": 1, "disagree": 0}, "mean_difference": -3.25, "mean_absolute_difference_as_percent_of_the_mean_size": 5.3, "mean_absolute_difference_in_changes_between_members_as_percent_of_their_mean_size": 37.7}, "LDA against r²SCAN+rVV10": {"on_each_member's_sign": {"agree": 2, "disagree": 0}, "on_each_pair's_order": {"agree": 1, "disagree": 0}, "mean_difference": 0.05, "mean_absolute_difference_as_percent_of_the_mean_size": 2.4, "mean_absolute_difference_in_changes_between_members_as_percent_of_their_mean_size": 47.5}}}, {"quantity": "the permittivity between fields of ±1 MV/cm normal to the film", "methods_and_checks": ["DFT in VASP at 0 K, in small ordered cells, from structures that the learned potential PET-MAD proposed. Each functional has its own relaxations. For such cells it has no check against measurements."], "members": [{"member": "Ba", "r²SCAN+rVV10": 20.6, "PBEsol": 22.0, "LDA": 20.8}, {"member": "Sr", "r²SCAN+rVV10": 17.6, "PBEsol": 18.1, "LDA": 17.0}], "agreement": {"margin": 0.6, "all methods": {"on_each_member's_sign": {"agree": 2, "disagree": 0}, "on_each_pair's_order": {"agree": 1, "disagree": 0}}, "PBEsol against r²SCAN+rVV10": {"on_each_member's_sign": {"agree": 2, "disagree": 0}, "on_each_pair's_order": {"agree": 1, "disagree": 0}, "mean_difference": 0.95, "mean_absolute_difference_as_percent_of_the_mean_size": 5.0, "mean_absolute_difference_in_changes_between_members_as_percent_of_their_mean_size": 30.0}, "LDA against r²SCAN+rVV10": {"on_each_member's_sign": {"agree": 2, "disagree": 0}, "on_each_pair's_order": {"agree": 1, "disagree": 0}, "mean_difference": -0.2, "mean_absolute_difference_as_percent_of_the_mean_size": 2.1, "mean_absolute_difference_in_changes_between_members_as_percent_of_their_mean_size": 26.7}}}, {"quantity": "the gap, in eV", "methods_and_checks": ["DFT in VASP at 0 K, in small ordered cells, from structures that the learned potential PET-MAD proposed. Each functional has its own relaxations, but for the hybrids and any G₀W₀, which are on the r²SCAN+rVV10 structures. Of the checks against measurements that bear on such cells, HSE06 passed 1 and missed none, as the members' records say."], "members": [{"member": "Ba", "r²SCAN+rVV10": 2.01, "PBEsol": 1.33, "LDA": 1.61, "HSE06": 3.03, "dielectric-dependent hybrid": 3.37}, {"member": "Sr", "r²SCAN+rVV10": 2.88, "PBEsol": 2.19, "LDA": 2.45, "HSE06": 3.86, "dielectric-dependent hybrid": 4.41}], "agreement": {"margin": 0.02, "all methods": {"on_each_member's_sign": {"agree": 2, "disagree": 0}, "on_each_pair's_order": {"agree": 1, "disagree": 0}}, "PBEsol against r²SCAN+rVV10": {"on_each_member's_sign": {"agree": 2, "disagree": 0}, "on_each_pair's_order": {"agree": 1, "disagree": 0}, "mean_difference": -0.685, "mean_absolute_difference_as_percent_of_the_mean_size": 28.0, "mean_absolute_difference_in_changes_between_members_as_percent_of_their_mean_size": 1.1}, "LDA against r²SCAN+rVV10": {"on_each_member's_sign": {"agree": 2, "disagree": 0}, "on_each_pair's_order": {"agree": 1, "disagree": 0}, "mean_difference": -0.415, "mean_absolute_difference_as_percent_of_the_mean_size": 17.0, "mean_absolute_difference_in_changes_between_members_as_percent_of_their_mean_size": 3.4}, "HSE06 against r²SCAN+rVV10": {"on_each_member's_sign": {"agree": 2, "disagree": 0}, "on_each_pair's_order": {"agree": 1, "disagree": 0}, "mean_difference": 1.0, "mean_absolute_difference_as_percent_of_the_mean_size": 40.9, "mean_absolute_difference_in_changes_between_members_as_percent_of_their_mean_size": 4.6}, "dielectric-dependent hybrid against r²SCAN+rVV10": {"on_each_member's_sign": {"agree": 2, "disagree": 0}, "on_each_pair's_order": {"agree": 1, "disagree": 0}, "mean_difference": 1.45, "mean_absolute_difference_as_percent_of_the_mean_size": 59.1, "mean_absolute_difference_in_changes_between_members_as_percent_of_their_mean_size": 19.5}}}]}